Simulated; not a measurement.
{"defect": "a regular Hf atom, as a place where a carrier may trap itself", "place": "0.5 Å into the amorphous SiO₂ from interface 3, the second interface of SiO₂ with HfO₂", "stack": "HfO₂/nitrided SiO₂ on Si(001)", "series": ["regular sites of one stack as traps, in a stack of HfO₂/nitrided SiO₂ on Si(001)"], "model": "The clean cell has 291 atoms and is 10.9 × 10.9 Å in the plane. It repeats 16 Å of Si, 6 Å of amorphous SiO₂, 11 Å of amorphous HfO₂ and 6 Å of amorphous SiO₂, with no vacuum. The cell is a periodic stack of 16 Å of Si(001), at its own r²SCAN lattice in the plane, and 11 Å of amorphous HfO₂, of about 9.5 g/cm³, with 6 Å of amorphous SiO₂ between them on each side. Each SiO₂ layer was melted with four N atoms (3.4×10¹⁴ cm⁻²) among its 14 Si, and all ended within about 2 Å of the HfO₂, bonded to both Si and Hf. The band edges are taken as the pure oxides'. The channel's two faces have 24 Si–O and 4 Si–H bonds, and 2 Si–Si between their own atoms. The film has just enough oxygen to close every shell. The learned potentials NEP89 and PET-MAD melted the film and cooled it over about 160 ps, with restraints that kept the faces' chosen bonds, the layers and a small dipole, and kept it from crystallising. It was chosen from several such quenches for a clean gap and a weak field in the channel, in r²SCAN. r²SCAN made and undid 72 defects in it, to let it settle, and relaxed its atoms and its period. A real interface has many local structures, and this is only one model.", "method": "Plane-wave PAW DFT in our DFT code, with waves that fade out about a cutoff of 510 eV and end at 561, the one k-point (¼, ¼, ¼) and 0.01 eV of Gaussian smearing. The meta-GGA r²SCAN and the screened hybrid HSE06 each relaxed all the atoms, at a fixed lattice. The learned potential PET-MAD, which knows no charge, relaxed 32 starts near this site and proposed 2 forms. Rough neutral single points, and then the relaxed states' orbitals, suggested which charges could be stable with the Fermi level between about -1.6 and 2.7 eV on HSE06's scale below. No charge past ±4 was tried, nor past ±2 in a cell that differs from the clean one only by an O atom or an added H. r²SCAN relaxed the likeliest forms, and some that were built by rule, with the charge 0 or −1. In each charge that it held, it also relaxed any new form among the lowest two that another learned potential found from those forms and 32 or more distortions. That search had two rounds, whose starts and forms are counted together, repeats included. The second had more and other distortions, and handed up to twice as many forms to r²SCAN. HSE06 relaxed the lowest of them and further starts, with the charge 0 or −1. Each charge's lowest state was then solved again, in every functional, with a free spin and a search for lower electronic states. A charge counts only if it stays at the defect. Its periodic images are removed by this study's own solution of Komsa and Pasquarello's model, with a Gaussian charge and a fitted dipole between layers of calculated permittivity, lined up at the far atoms. As a check, HSE06 relaxed each state again in a cell of twice the area, without that search. A layer's band edges are calculated apart, in the same functional on a k-mesh, and lined up by the potential at its inner atoms. They are the bulk material's, and lack a thin layer's confinement, though a monolayer's are those of the lone sheet. A crystal's have r²SCAN's shift from spin–orbit coupling, which nothing else has, and a glass's lie in the tails of its bands. No energy has vibrations or temperature.", "known_errors": "Against 10 measured levels of dangling bonds at Si and SiC under SiO₂, HSE06 was 0.58 eV off on average (28% of the gap). That failed our check, as it did no better between like cases than predicting no change. On Si its +1/0 levels were on average 0.31 eV too low (28%), and its 0/−1 levels 0.13 eV too high (12%). On SiC those of a C adatom over a second-layer C, which may not be the measured centre, were 2.01 eV too high (62%). Against 46 measured levels of main-group defects in bulk crystals, placed in the middle of such stacks' channels, HSE06 gave a value for 43, and was 0.13 eV off on average (7% of the gap). That missed our marks, but beat predicting no change between like cases. Against 24 measured levels of transition metals placed likewise, HSE06 was 0.18 eV off on average (13% of the gap). That passed our check. Against 9 measured levels in insulators, which are less surely assigned, HSE06 gave a value for 7, and was 0.54 eV off on average (8% of the insulator's calculated gap), mostly too low. That missed our marks, but beat predicting no change between like cases. Against 36 measured valence offsets at insulators, HSE06 was 0.73 eV off on average (36% of their size), mostly too low. That missed our marks, but beat predicting no change between like cases. HSE06's isotropic hyperfine couplings were a median of 22% from 9 measured ones. That missed our marks, but beat predicting no change between like cases. A 4×4 k-mesh moved r²SCAN's formation energies of seven defects by up to 0.03 eV (about 1%) in a stack on Si that is 12 Å wide, and a Si vacancy's by 0.18 eV (about 5%) in one of 11 Å. The search for forms had one round unless the method says two, and it can miss a lower one, above all in a glass. After one round, a harder search put some charge over 0.1 eV lower in r²SCAN in 18 of 70 random defects, by 0.55 eV on average (19% of those formation energies) and up to 1.3. After two, a third round did so in 8 of 50 others, by 0.47 eV on average (23% of those formation energies) and up to 1.0. A state with fewer than two unpaired electrons had our DFT code's light search for lower electronic states, and its standard one lowered none of 180 such states. In 139 defects, VASP's r²SCAN levels on the same structures differed by 0.02 eV on average (0.8% of the first layer's HSE06 gap).", "notes": ["The clean stack has this site as it stands, so the formation energies are only those of charging or reshaping it.", "None of the other charges that were tried gave HSE06 a deep level in that range. This cell can't show a shallow level.", "The defect may have further levels in its own layer's wider gap, since a charge whose orbital lies in the bands of Si can't be kept on it here."], "conventions": "Edges, levels and orbitals count from each functional's own valence edge of Si, where that layer comes nearest to the defect. A formation energy has the Fermi level there. Atoms keep their numbers in the clean stack. The near atoms' places count from the defect's centre, with z across the layers. Each is at its periodic image nearest that, so a bond may cross the cell's edge. An IAO charge is an atom's charge in our DFT code's intrinsic atomic orbitals.", "the_site_in_the_clean_stack_in_HSE06": {"atoms": [{"atom": "Hf192", "bonds_angstrom": ["O 1.899", "O 1.987", "N 2.047", "N 2.219", "O 2.285"], "iao_charge": 1.53}]}, "band_edges_eV": {"HSE06": {"Si": {"valence": 0.0, "conduction": 1.13}, "amorphous HfO₂": {"valence": -3.13, "conduction": 2.42}, "amorphous SiO₂": {"valence": -3.73, "conduction": 3.74}}, "HISS": {"Si": {"valence": 0.0, "conduction": 1.41}, "amorphous HfO₂": {"valence": -3.52, "conduction": 2.84}, "amorphous SiO₂": {"valence": -4.26, "conduction": 4.28}}, "TASK": {"Si": {"valence": 0.0, "conduction": 1.0}, "amorphous HfO₂": {"valence": -2.89, "conduction": 2.43}, "amorphous SiO₂": {"valence": -3.5, "conduction": 5.0}}, "r²SCAN": {"Si": {"valence": 0.0, "conduction": 0.76}, "amorphous HfO₂": {"valence": -2.6, "conduction": 1.85}, "amorphous SiO₂": {"valence": -3.11, "conduction": 3.25}}, "G₀W₀ from HSE06, in the bulk crystal, on HSE06's scale, with no like correction to the defect's levels": {"known_error": "G₀W₀'s edges aren't shown to be better than the hybrids'. It has no vertex terms or vibrations, its gap of Si is 1.41 eV, or 26% over the 1.12 measured at room temperature, and a start from r²SCAN made seven crystals' gaps 6 to 15% narrower.", "Si": {"valence": -0.55, "conduction": 0.86}}}, "lowest held charges as the Fermi level rises through the gap of Si": {"HSE06": ["0"], "HISS": ["0"], "TASK": ["0"], "r²SCAN": ["0"]}, "charge_states": [{"charge": "0", "formation_energy_eV": {"HSE06": 0.0, "HISS": 0.0, "r²SCAN": 0.0}, "in_HSE06": {"net_spin_moment_mu_B": 0, "atoms": [{"atom": "Hf192", "bonds_angstrom": {"O177": 1.899, "O178": 1.987, "N163": 2.047, "N127": 2.219, "O165": 2.285}, "iao_charge": 1.53, "iao_charge_in_the_clean_stack": 1.53}], "largest_move_of_a_host_atom_angstrom": {"within 5 Å": 0.0, "beyond": 0.01}, "included_correction_for_periodic_images_eV": 0.0, "near_atoms_angstrom": {"Hf192": [0.0, 0.0, 0.0], "O177": [-1.0, -0.67, -1.47], "O178": [-1.06, -0.97, 1.38], "N163": [1.72, -1.08, -0.27], "N127": [1.55, 1.48, -0.59], "O165": [-1.41, 1.58, 0.84], "Si175": [2.7, 0.2, -0.8], "Hf269": [1.49, -3.0, -0.91], "O266": [0.02, -3.5, 0.26], "Si264": [-1.51, 2.17, 2.37], "Si143": [-2.17, -1.83, 2.14], "Si170": [2.03, 3.08, -0.5], "Hf214": [-2.47, -0.88, -2.71], "O146": [-3.17, 1.14, -1.71], "O256": [1.62, -2.16, -2.81], "Hf240": [-2.82, 2.69, -0.25], "O124": [1.14, -2.78, 2.59]}}, "change of HSE06's formation energy in a cell of twice the area, eV": 0.0}], "charges_tried_and_not_held": {"HSE06": {"−1": "an electron lay in the stack's own empty states, wholly or in part"}, "r²SCAN": {"−1": "an electron lay in the stack's own empty states, wholly or in part"}}, "run_times": ["r²SCAN relaxation in our DFT code (291 atoms): 240 s on 16 vCPUs (AMD EPYC).", "search of the defect's forms with the learned potential PET-MAD, 2 runs (291 atoms): 136 to 281 s each on 16 vCPUs (AMD EPYC).", "r²SCAN single point with a search for lower states in our DFT code (291 atoms): 420 s on 32 vCPUs (AMD EPYC).", "r²SCAN rough single points on the proposed forms in our DFT code (291 atoms): 57 s on 16 vCPUs (AMD EPYC).", "r²SCAN relaxation in our DFT code, 3 runs (291 atoms): 12 to 46 s each on one H100.", "relaxations with a learned potential, and not DFT, 2 runs (291 atoms): 7 to 16 s each on one shared H100.", "r²SCAN single point with a search for lower states in our DFT code (291 atoms): 39 s on one H100.", "HSE06 relaxation in our DFT code (291 atoms): 523 s on 32 vCPUs (AMD EPYC).", "HSE06 single point with a search for lower states in our DFT code (291 atoms): 76 s on one H200.", "HSE06 relaxation in our DFT code, 3 runs (291 to 582 atoms): 26 to 110 s each on one H100.", "HSE06 single point with a search for lower states in our DFT code (291 atoms): 75 s on one H100.", "HISS single point with a search for lower states in our DFT code (291 atoms): 103 s on one H100.", "HISS single point with a search for lower states in our DFT code (291 atoms): 112 s on one H200.", "TASK single point with a search for lower states in our DFT code (291 atoms): 35 s on one H100.", "TASK single point with a search for lower states in our DFT code (291 atoms): 622 s on 32 vCPUs (AMD EPYC).", "HSE06 relaxation in our DFT code (582 atoms): 94 s on one H200."]}